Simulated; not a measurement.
{"formula": "SrMg14CoO16", "space_group": "Pmmm", "property": "electric field gradients and quadrupole couplings", "method": {"name": "r²SCAN+U (U = 2.3 eV on Co)", "program": "dft", "known_error": "In our tests on 74 crystals, none a known magnet or with a U, 83 quadrupole couplings lay typically 10% from the measured ones, but small ones can be far off, and in four salts with nearly degenerate d orbitals Fe's Mössbauer splittings were mostly 1.6 to 3 times too large."}, "notes": ["The gradients are for atoms at rest. Vzz is the tensor's principal value of largest size. A coupling is the size of eQVzz/h, for the isotope's tabulated quadrupole moment Q (Stone, IAEA, INDC(NDS)-0833, 2021). A site's number counts its element's sites in the structure's order.", "The gradients are those of the magnetic state, whose order, uneven filling of the orbitals or slight distortion can give a site a gradient or an asymmetry that the structure's symmetry forbids. Where it makes a site's atoms differ, the largest is given. An NQR line leaves out the hyperfine field of that order, which would split it.", "The remaining notes are on the crystal's structure and ground state.", "In our tests on oxides, the gap in r²SCAN with a U missed measured ones by 0.5 eV on average, and was about as often too wide as too narrow.", "r²SCAN+U can choose the wrong magnetic order, or give one to a crystal that really has none."], "caution": "Some of these results are doubtful; see the notes after them.", "values": {"sites": {"Sr": {"Vzz_1e21_V_per_m2": -14.2, "asymmetry": 0.06, "isotope": "87Sr", "quadrupole_coupling_size_MHz": 104, "highest_NQR_line_MHz": 17.4}, "Mg1": {"Vzz_1e21_V_per_m2": -3.24, "asymmetry": 0.01, "isotope": "25Mg", "quadrupole_coupling_size_MHz": 15.6, "highest_NQR_line_MHz": 4.68}, "Mg2": {"Vzz_1e21_V_per_m2": 0.97, "asymmetry": 0.65, "isotope": "25Mg", "quadrupole_coupling_size_MHz": 4.67, "highest_NQR_line_MHz": 1.31}, "Mg3": {"Vzz_1e21_V_per_m2": 0.53, "asymmetry": 0.45, "isotope": "25Mg", "quadrupole_coupling_size_MHz": 2.54, "highest_NQR_line_MHz": 0.735}, "Mg4": {"Vzz_1e21_V_per_m2": -0.33, "asymmetry": 0.89, "isotope": "25Mg", "quadrupole_coupling_size_MHz": 1.57, "highest_NQR_line_MHz": 0.423}, "Mg5": {"Vzz_1e21_V_per_m2": 0.37, "asymmetry": 0.37, "isotope": "25Mg", "quadrupole_coupling_size_MHz": 1.8, "highest_NQR_line_MHz": 0.527}, "Mg6": {"Vzz_1e21_V_per_m2": 0.35, "asymmetry": 0.38, "isotope": "25Mg", "quadrupole_coupling_size_MHz": 1.67, "highest_NQR_line_MHz": 0.488}, "Mg7": {"Vzz_1e21_V_per_m2": -0.46, "asymmetry": 0.72, "isotope": "25Mg", "quadrupole_coupling_size_MHz": 2.23, "highest_NQR_line_MHz": 0.617}, "Co": {"Vzz_1e21_V_per_m2": 10.0, "asymmetry": 0.88, "Vzz_axis": "at 90° to its shortest bond (to O)", "isotope": "59Co", "quadrupole_coupling_size_MHz": 102, "highest_NQR_line_MHz": 20.0}, "O1": {"Vzz_1e21_V_per_m2": -9.66, "asymmetry": 0.0, "isotope": "17O", "quadrupole_coupling_size_MHz": 5.98, "highest_NQR_line_MHz": 1.79}, "O2": {"Vzz_1e21_V_per_m2": 1.14, "asymmetry": 0.04, "isotope": "17O", "quadrupole_coupling_size_MHz": 0.706, "highest_NQR_line_MHz": 0.212}, "O3": {"Vzz_1e21_V_per_m2": 2.77, "asymmetry": 0.29, "isotope": "17O", "quadrupole_coupling_size_MHz": 1.72, "highest_NQR_line_MHz": 0.507}, "O4": {"Vzz_1e21_V_per_m2": -0.3, "asymmetry": 0.52, "isotope": "17O", "quadrupole_coupling_size_MHz": 0.186, "highest_NQR_line_MHz": 0.053}, "O5": {"Vzz_1e21_V_per_m2": -1.54, "asymmetry": 0.79, "isotope": "17O", "quadrupole_coupling_size_MHz": 0.952, "highest_NQR_line_MHz": 0.261}, "O6": {"Vzz_1e21_V_per_m2": 1.0, "asymmetry": 0.5, "isotope": "17O", "quadrupole_coupling_size_MHz": 0.618, "highest_NQR_line_MHz": 0.177}, "O7": {"Vzz_1e21_V_per_m2": -4.08, "asymmetry": 0.11, "isotope": "17O", "quadrupole_coupling_size_MHz": 2.52, "highest_NQR_line_MHz": 0.755}, "O8": {"Vzz_1e21_V_per_m2": -0.64, "asymmetry": 0.8, "isotope": "17O", "quadrupole_coupling_size_MHz": 0.398, "highest_NQR_line_MHz": 0.109}, "O9": {"Vzz_1e21_V_per_m2": 0.23, "asymmetry": 0.68, "isotope": "17O", "quadrupole_coupling_size_MHz": 0.145, "highest_NQR_line_MHz": 0.04}}}, "structure": {"cell": {"a": 4.344, "b": 8.541, "c": 8.575}, "sites": [["Sr", "1a", 0, 0, 0], ["Mg", "1c", 0, 0, 0.5], ["Mg", "1g", 0, 0.5, 0.5], ["Mg", "2o", 0.5, 0.2599, 0], ["Mg", "2p", 0.5, 0.2517, 0.5], ["Mg", "2s", 0.5, 0, 0.2598], ["Mg", "2t", 0.5, 0.5, 0.2507], ["Mg", "4u", 0, 0.2561, 0.2565], ["Co", "1e", 0, 0.5, 0], ["O", "1b", 0.5, 0, 0], ["O", "1d", 0.5, 0, 0.5], ["O", "1f", 0.5, 0.5, 0], ["O", "1h", 0.5, 0.5, 0.5], ["O", "2m", 0, 0.2706, 0], ["O", "2n", 0, 0.2537, 0.5], ["O", "2q", 0, 0, 0.2718], ["O", "2r", 0, 0.5, 0.2592], ["O", "4v", 0.5, 0.2504, 0.2496]], "relaxed_in": "r²SCAN+U (U = 2.3 eV on Co)", "starting_structure": "a calculated one from the Materials Project"}, "ground_state": {"method": "r²SCAN+U", "program": "dft", "energy_above_hull_meV_per_atom": 99, "magnetic_order": "antiferromagnetic"}, "notes_on_the_results": {"notes": ["By Löwdin's projections, Co's d orbitals hold 7.29 electrons, and dxy + dx²−y² − (dxz + dyz)/2 − dz² is +0.21, with z along the axis of Vzz. These counts move charge from anions to cations, so they compare only between sites with like neighbours, and to about 0.03 electron. A positive imbalance makes Vzz more positive, but uneven p orbitals, which aren't counted, often outweigh it.", "Where the asymmetry is near 1, Vzz's sign and axis say little.", "The remaining notes are on the crystal's structure and ground state.", "The electrons with a U may settle in several states, and this is the lowest that a search found in this cell."]}, "run_times": {"this_property": ["r²SCAN+U single point with electric field gradients (64 atoms, 72 k-points, spin-polarised): 88 s on 16 vCPUs (AMD EPYC).", "r²SCAN+U single point (64 atoms, 72 k-points, spin-polarised): 2.5 min on 16 vCPUs (AMD EPYC).", "Together these used 63 vCPU-minutes."]}}